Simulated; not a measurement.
{"formula": "Fe2Al5", "space_group": "P6_3/mmc", "property": "Raman spectrum", "method": {"name": "harmonic modes at Γ, from force constants by displacements in r²SCAN", "program": "The DFT code, with our own scripts for the modes and their symmetries", "known_error": "In our tests on 8 metals, half of 23 measured Raman lines were met within 2.1%, but three were 13 to 15% off."}, "notes": ["The lines' areas aren't calculated.", "Scattering by magnons is left out.", "The k-points can move a metal's low modes far: in our tests a denser mesh raised one by half in one metal, and made a large imaginary one real in another.", "The remaining notes are on the crystal's structure and ground state.", "r²SCAN puts the magnetic metals Cr, Fe and Co too low in energy beside many of their compounds, so one that has been made can seem unstable, most of all where that element is among its competing phases.", "r²SCAN can give a metal moments that are too large, or that the real one lacks, and can choose the wrong order."], "caution": "Some of these results are doubtful; see the notes after them.", "values": {"lines_allowed_by_symmetry": 17, "strongest_line_cm-1": null, "strongest_line_percent_of_area": null, "strongest_line_efficiency_1e-9_per_cm_per_sr": null, "total_efficiency_1e-9_per_cm_per_sr": null, "lines": [{"frequency_cm-1": 124, "symmetry": "E2g", "kinetic_energy_and_motion": "Fe 72%, Al 28%"}, {"frequency_cm-1": 155, "symmetry": "A1g", "kinetic_energy_and_motion": "Al 94%"}, {"frequency_cm-1": 168, "symmetry": "E2g", "kinetic_energy_and_motion": "Fe 72%, Al 28%"}, {"frequency_cm-1": 174, "symmetry": "E2g", "kinetic_energy_and_motion": "Al 62%, Fe 38%"}, {"frequency_cm-1": 180, "symmetry": "E1g", "kinetic_energy_and_motion": "Al 99%"}, {"frequency_cm-1": 195, "symmetry": "E1g", "kinetic_energy_and_motion": "Al 68%, Fe 32%"}, {"frequency_cm-1": 203, "symmetry": "E2g", "kinetic_energy_and_motion": "Al 83%, Fe 17%"}, {"frequency_cm-1": 229, "symmetry": "E1g", "kinetic_energy_and_motion": "Fe 65%, Al 35%"}, {"frequency_cm-1": 242, "symmetry": "A1g", "kinetic_energy_and_motion": "Fe 94%"}, {"frequency_cm-1": 243, "symmetry": "E2g", "kinetic_energy_and_motion": "Fe 60%, Al 40%"}, {"frequency_cm-1": 274, "symmetry": "A1g", "kinetic_energy_and_motion": "Al 100%"}, {"frequency_cm-1": 312, "symmetry": "E1g", "kinetic_energy_and_motion": "Al 100%"}, {"frequency_cm-1": 317, "symmetry": "E2g", "kinetic_energy_and_motion": "Al 94%"}, {"frequency_cm-1": 354, "symmetry": "E2g", "kinetic_energy_and_motion": "Al 82%, Fe 18%"}, {"frequency_cm-1": 360, "symmetry": "E1g", "kinetic_energy_and_motion": "Al 98%"}, {"frequency_cm-1": 386, "symmetry": "A1g", "kinetic_energy_and_motion": "Al 100%"}, {"frequency_cm-1": 402, "symmetry": "E2g", "kinetic_energy_and_motion": "Al 83%, Fe 17%"}], "optical_modes_by_where_symmetry_allows_them": {"Raman": "4A1g + 5E1g + 8E2g", "infrared": "5A2u + 8E1u", "neither Raman nor infrared": "A1u + 3A2g + 5B1g + 3B1u + B2g + 5B2u + 6E2u"}}, "structure": {"cell": {"a": 7.599, "c": 7.802}, "sites": [["Fe", "2c", "1/3", "2/3", 0.25], ["Fe", "6h", 0.8792, 0.7584, 0.25], ["Al", "2a", 0, 0, 0], ["Al", "6h", 0.5319, 0.0638, 0.25], ["Al", "12k", 0.1981, 0.3962, 0.0514]], "relaxed_in": "r²SCAN", "starting_structure": "a guess, made by putting other elements into another crystal's structure, and relaxing or resizing it with learned potentials"}, "ground_state": {"method": "r²SCAN", "program": "dft", "energy_above_hull_meV_per_atom": 14, "magnetic_order": "antiferromagnetic"}, "notes_on_the_results": {"notes": ["In r²SCAN the crystal has no gap, so any laser would be in resonance.", "Its harmonic spectrum, by frozen waves, has a mode of 36i cm⁻¹ at M, so the crystal may distort at 0 K, and all of this is for the undistorted structure. r²SCAN can invent an imaginary mode in a magnetic metal: in our test it gave a stable ferromagnet (hcp Co) a large one, in two programs."]}, "run_times": {"this_property": ["r²SCAN finite-difference Γ-point phonons with their ground state (28 atoms, 7×7×7 k-mesh, spin-polarised): 49 min on 16 vCPUs (AMD EPYC)."]}}